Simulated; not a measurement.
{"formula": "Mg2Ge", "space_group": "Fm-3m", "property": "the gap in a hybrid that is tuned to an exact condition in this crystal", "method": {"name": "an optimally tuned hybrid, starting from the crystal as relaxed in r²SCAN", "program": "Our DFT code; Quantum ESPRESSO 7.5 and the patched development version 8.0dev_s227 for the tuning; Wannier90 4.0.3", "run_in": "an optimally tuned hybrid", "in_general": "It is a PBE-based variant of Wing et al.'s hybrid (arXiv:2012.03278). Exact exchange has a share 1/ε∞ at long range. At short range it is tuned until removing an electron from a valence Wannier function costs its level's depth. Elements beyond Ni bring spin–orbit coupling. On 16 simple solids' measured cells, ours missed measured gaps by 0.13 eV on average, 0.4 at worst, allowing for omitted zero-point motion. Quantum ESPRESSO gives the energies, Wannier90 the function, pydefect the images' term and our DFT code the bands. Our own scripts find the share and the function's level and spread, and take spin–orbit coupling and off-mesh edges from a simpler hybrid."}, "notes": ["The crystal as relaxed in r²SCAN was calculated, with no atom moved, in a hybrid based on PBE whose share of exact exchange changes smoothly with the distance between electrons, from one value to another, and is half-way at 1.3 Å. That distance, set by a range parameter of 0.2 per bohr, is held fixed. Quantum ESPRESSO and Wannier90 tuned the share, and our DFT code gave the bands.", "The share at short range was tuned on a Wannier function of the topmost isolated valence bands (3 per formula unit), the one whose mean level was highest in a first trial. Its centre is at Ge, and its spread is 4.48 Å²."], "caution": "Some of these results are doubtful; see the notes after them.", "structure": {"cell": {"a": 6.367}, "sites": [["Mg", "8c", 0.25, 0.25, 0.25], ["Ge", "4a", 0, 0, 0]], "relaxed_in": "r²SCAN", "starting_structure": "a measured one from the Crystallography Open Database"}, "values": {"band_gap_by_the_optimally_tuned_hybrid_in_eV": null, "excess_of_the_least_direct_gap_over_the_band_gap_by_the_optimally_tuned_hybrid_in_eV": null, "tuned_share_of_exact_exchange_at_short_range_in_%": 20.6, "spread_of_the_Wannier_function_that_it's_tuned_on_in_Å²": 4.48}, "notes_on_the_results": {"notes": ["At long range the share is 7.7%, the inverse of the electronic permittivity, which by perturbation theory in r²SCAN is 13.0.", "In exact theory, taking an electron out of the highest filled level costs just that level's depth. A solid's bands are too spread out to show whether a hybrid obeys this, so it is asked of the function. In a cell of 39 atoms, with 0.17 eV added for the hole's periodic images, taking the electron out cost 0.02 eV more than the depth at a share of 19%, and 0.02 eV less than the depth at a share of 23%. A straight line through those gives the tuned share, 20.6%.", "Band gap in the tuned hybrid, without spin–orbit coupling: 0.53 eV, indirect, from Γ to X. The least direct gap is 1.68 eV, at Γ.", "The gap with the coupling isn't given. With the coupling, r²SCAN's gap is 0.37 eV, but it may be one between inverted bands, which this hybrid would misjudge. In an ordinary gap the coupling makes about the same change in r²SCAN and in the hybrid, and that couldn't be shown here."]}, "run_times": {"this_calculation": ["Our DFT code, r²SCAN DFPT permittivity and Born charges with their ground state (3 atoms, 6×6×6 k-mesh, 8×8×8 k-mesh for the field's response in a reduced basis): 30 s on 4 vCPUs (Intel Xeon).", "pydefect, image-charge correction: 2 s on 4 vCPUs (AMD EPYC).", "Our DFT code, PBE-based global hybrid single point (3 atoms, 6×6×6 k-mesh): 4 s on 16 vCPUs (Intel Xeon).", "Our DFT code, PBE-based global hybrid single point with band energies (3 atoms, 6×6×6 k-mesh, bands at 1 k-point): 5 s on 16 vCPUs (Intel Xeon).", "Our DFT code, range-separated hybrid single point (3 atoms, 6×6×6 k-mesh): 4 s on 16 vCPUs (Intel Xeon).", "Our DFT code, r²SCAN+SOC single point with band energies (3 atoms, 6×6×6 k-mesh, with a search for the band edges): 10 s on 4 vCPUs (Intel Xeon)."]}}